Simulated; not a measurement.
{"formula": "Ca2AgAl", "space_group": "P4/mmm", "property": "electric field gradients and quadrupole couplings", "method": {"name": "r²SCAN", "program": "dft", "known_error": "In our tests on 74 crystals, 83 quadrupole couplings of various elements lay typically 10% from the measured ones, and within 25% four times in five, though small ones can be far off."}, "notes": ["The gradients are for atoms at rest. Vzz is the tensor's principal value of largest size. A coupling is the size of eQVzz/h, for the isotope's tabulated quadrupole moment Q (Stone, IAEA, INDC(NDS)-0833, 2021)."], "caution": "Some of these results are doubtful; see the notes after them.", "values": {"sites": {"Ca": {"Vzz_1e21_V_per_m2": -0.63, "asymmetry": 0.82, "isotope": "43Ca", "quadrupole_coupling_size_MHz": 0.617, "highest_NQR_line_MHz": 0.123}, "Ag": {"Vzz_1e21_V_per_m2": 2.96, "asymmetry": 0.0}, "Al": {"Vzz_1e21_V_per_m2": 0.79, "asymmetry": 0.0, "Vzz_axis": "along c", "isotope": "27Al", "quadrupole_coupling_size_MHz": 2.8, "highest_NQR_line_MHz": 0.839}}}, "structure": {"cell": {"a": 5.296, "c": 3.629}, "sites": [["Ca", "2e", 0, 0.5, 0.5], ["Ag", "1a", 0, 0, 0], ["Al", "1c", 0.5, 0.5, 0]], "relaxed_in": "r²SCAN", "starting_structure": "a calculated one from the Alexandria database"}, "ground_state": {"method": "r²SCAN", "program": "dft", "energy_above_hull_meV_per_atom": 76, "magnetic_order": "none"}, "notes_on_the_results": {"notes": ["By Löwdin's projections, Al's p orbital along the axis of Vzz holds 0.75 electrons, and the two across it 0.93 each on average. These counts move charge from anions to cations, so they compare only between sites with like neighbours, and to about 0.03 electron. In our tests an imbalance of under 0.2 electron followed the gradient poorly.", "At Ca and Ag, a coarser mesh of k-points may change the gradient by up to a quarter, or by 0.04 × 10²¹ V/m² where it is small.", "Where the asymmetry is near 1, Vzz's sign and axis say little.", "The remaining notes are on the crystal's structure and ground state.", "The crystal's relaxation began in space group Pmm2 with 4 atoms in the primitive cell, and ended within 0.03 Å of the higher symmetry of space group P4/mmm."]}, "run_times": {"this_property": ["r²SCAN single point with electric field gradients (4 atoms, 9,450 k-points): 13 s on 16 vCPUs (Intel Xeon).", "r²SCAN single point with electric field gradients (4 atoms, 3,872 k-points): 22 s on 4 vCPUs (Intel Xeon).", "r²SCAN single point (4 atoms, 2,106 k-points): 19 s on 4 vCPUs (Intel Xeon).", "Together these used 6.2 vCPU-minutes."]}}